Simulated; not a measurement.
{"formula": "CaNi3Ge2", "space_group": "P6_3/mmc", "property": "Bader charges", "method": {"name": "r²SCAN, with Bader's analysis of the density", "program": "our DFT code", "known_error": "In our tests on over 100 crystals, our DFT code's and VASP's mean charges of an element differed by 0.01 e in the median, and by about 0.3 e at most, in perchlorates, where our DFT code's match a calculation with all the electrons."}, "notes": ["Sites are numbered by element in the order of the structure's list, and are given only where an element's atoms differ by 0.05 e or more.", "A Bader charge is not an oxidation state: in a salt it's usually smaller, and in an alloy it also counts how the atoms share the space.", "Our own script averages the atoms' charges, and gives any maximum of the density on a bond between two like atoms of a non-metal or metalloid to those atoms.", "Electrons between the atoms, as in an electride, count as an atom's unless the density has a maximum there."], "values": {"mean_charges_e": {"Ca": 1.41, "Ni": -0.24, "Ge": -0.35}, "charges_of_unlike_sites_e": {"Ni1": 0.02, "Ni2": -0.36}, "mean_basin_volumes_Å3": {"Ca": 13.9, "Ni": 13.5, "Ge": 19.3}}, "structure": {"cell": {"a": 3.984, "c": 13.526}, "sites": [["Ca", "2b", 0, 0, 0.25], ["Ni", "2a", 0, 0, 0], ["Ni", "4f", "1/3", "2/3", 0.0756], ["Ge", "4f", "1/3", "2/3", 0.6004]], "relaxed_in": "r²SCAN", "starting_structure": "a calculated one from the Open Quantum Materials Database"}, "ground_state": {"method": "r²SCAN", "program": "our DFT code", "energy_above_hull_meV_per_atom": 0, "magnetic_order": "none"}, "run_times": {"this_property": ["Our DFT code, r²SCAN single point with Bader charges (12 atoms, 588 k-points): 36 s on 4 vCPUs (AMD EPYC)."]}}